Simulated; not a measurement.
{"formula": "La3Fe2B2N3", "space_group": "I4/mmm", "property": "magnetic moments under pressure", "method": {"name": "r²SCAN, from cells of slightly less and more volume with the shape and atoms relaxed, at 0 K", "program": "dft", "known_error": "In our tests of r²SCAN on three strongly magnetic metals, the net moment's fall with pressure was within 12% of the measured one in two of them, but three times too small in YFe₂, and in 29 crystals whose d ln m/d ln V was 1 or more, another meta-GGA found no magnetic order in half, and typically differed by a factor of two in the rest."}, "notes": ["The remaining notes are on the crystal's structure and ground state.", "r²SCAN can give a metal moments that are too large, or that the real one lacks, and can choose the wrong order.", "r²SCAN puts the magnetic metals Cr, Fe and Co too low in energy beside many of their compounds, so this crystal's energy above the hull may be too high."], "caution": "The crystal's structure or ground state is in some doubt; see the notes after the results.", "structure": {"cell": {"a": 3.67, "c": 21.417}, "sites": [["La", "2a", 0, 0, 0], ["La", "4e", 0, 0, 0.3735], ["Fe", "4d", 0, 0.5, 0.25], ["B", "4e", 0, 0, 0.1879], ["N", "2b", 0, 0, 0.5], ["N", "4e", 0, 0, 0.1206]], "relaxed_in": "r²SCAN", "starting_structure": "a calculated one, made by putting other elements into a structure from the Materials Project or the Crystallography Open Database and relaxing it with the learned potential PET-OMat"}, "values": {"log_moment_slope_with_log_volume": 1.26, "hydrostatic_bulk_modulus_GPa": 137}, "ground_state": {"method": "r²SCAN", "program": "dft", "energy_above_hull_meV_per_atom": 67, "magnetic_order": "ferromagnetic", "kind_of_order_is_decided_in_this_method": false}, "notes_on_the_results": {"notes": ["With 2% less and more volume (steps of 0.02 in ln V), and the shape and atoms relaxed, in the same magnetic order, the pressure changes by +2.86 and −2.61 GPa, which is a bulk modulus of 137 GPa. Each 1% of volume changes a by 0.29% and c by 0.41%.", "The integral of the spin density's size, which is 0.56 μB per atom, changes by −2.61% when squeezed and by +2.42% when stretched, so d ln m/d ln V is 1.26. The net moment changes by −0.093 and +0.098 μB per formula unit.", "The remaining notes are on the crystal's structure and ground state.", "The magnetic order is undecided, since the lowest states are too close to rank with confidence."]}, "run_times": {"this_property": ["r²SCAN relaxation in a fixed cell, 5 runs (10 atoms, 675 k-points, spin-polarised): from 22 s (4 steps) to 38 s (2 steps) on 16 vCPUs, summing to 2.6 min."]}}